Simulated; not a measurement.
{"formula": "Ti3Fe5B2", "space_group": "P4/mbm", "property": "relaxed structure and formation energy", "method": {"name": "r²SCAN", "program": "dft", "known_error": "On magnetic metals in our tests, it missed measured formation enthalpies by 0.08 eV per atom and volumes by 2% on average. Its competing phases and elements may have used any of our builds. Put on one zero, their energies agreed within 0.13 meV per atom in nine of ten, but about one magnetic run in fifty ended in another state."}, "notes": ["A learned potential took the relaxation's first steps, and DFT finished it. No distortion of lower symmetry was looked for, except any that an order of spins or orbitals brings, so the crystal may be unstable against one.", "The hull is built from a list of measured and predicted phases of these elements, in the same method. Most of those were relaxed by a learned potential and then loosely by DFT, which in a few left the potential's cell as it was.", "In our tests the cohesive energies of 22 transition metals missed by 0.4 eV per atom on average, and a compound carries its elements' errors in proportion.", "The states at the Fermi level are averaged over about 0.1 eV.", "A label such as Ti1 counts that element's sites, in the structure's order.", "The formation energy is relative to ω-Ti (lower in r²SCAN than its usual form), ferromagnetic bcc Fe and α-rhombohedral B.", "Our list of phases has no other structure of this formula, so none was compared.", "r²SCAN puts the magnetic metals Cr, Fe and Co too low in energy beside many of their compounds, so one that has been made can seem unstable, most of all where that element is among its competing phases. In our tests, the formation energies of CoSb, Co₂P, Zr₂Co, HfCo₂, FeGe, FeSi and Cr₃Si lay about 0.1 to 0.2 eV per atom above measured ones, but those of Pt's alloys with Cr or Fe (CrPt₃, FePt, FePt₃ and Fe₃Pt) lay about as far below.", "r²SCAN can give a metal moments that are too large, or that the real one lacks, and can choose the wrong order."], "caution": "Some of these results are doubtful; see the notes after them.", "values": {"formation_energy_eV_per_atom": -0.296, "energy_above_hull_meV_per_atom": 169, "cohesive_energy_eV_per_atom": 5.27, "band_gap_eV": 0.0, "states_at_fermi_level_per_eV_per_atom": 0.49, "unenhanced_sommerfeld_coefficient_mJ_per_K2_per_mol_of_atoms": 1.17, "density_g_per_cm3": 6.78, "volume_Å3_per_atom": 10.89, "magnetic_order": "ferrimagnetic", "kind_of_order_is_decided_in_this_method": false, "net_moment_μB_per_formula_unit": 3.38, "dimensions_of_bonding": 3, "is_polar": false, "nearest_neighbours_Å": {"Fe–B": 2.07, "Ti–B": 2.47, "Ti–Fe": 2.47}, "neighbours": {"Ti1": "8 Fe at 2.47 Å and 6 Ti (2 at 2.99 and 4 at 3.15 Å)", "Ti2": "3 B (1 at 2.47 and 2 at 2.57 Å), 10 Fe (2 at 2.59, 4 at 2.68 and 4 at 2.71 Å) and 4 Ti (2 at 2.99 and 2 at 3.15 Å)", "Fe1": "4 B at 2.09 Å, 4 Fe at 2.46 Å and 4 Ti at 2.59 Å", "Fe2": "2 B at 2.07 Å (92° apart), 4 Fe (1 at 2.46, 1 at 2.56 and 2 at 2.78 Å) and 6 Ti (2 at 2.47, 2 at 2.68 and 2 at 2.71 Å)", "B": "6 Fe (4 at 2.07 and 2 at 2.09 Å) and 3 Ti (1 at 2.47 and 2 at 2.57 Å)"}, "lowest_mixture_of_other_formulas": [{"formula": "TiFe2", "space_group": "Fd-3m", "share_of_atoms": 0.6, "formation_energy_eV_per_atom": -0.218, "structure_is_by_analogy": true}, {"formula": "TiB2", "space_group": "P6/mmm", "share_of_atoms": 0.3, "formation_energy_eV_per_atom": -1.115, "structure_is_from": "the Materials Project"}, {"formula": "Fe", "share_of_atoms": 0.1}], "energy_above_that_mixture_meV_per_atom": 169}, "structure": {"cell": {"a": 8.541, "c": 2.986}, "sites": [["Ti", "2a", 0, 0, 0], ["Ti", "4g", 0.1748, 0.6748, 0], ["Fe", "2c", 0, 0.5, 0.5], ["Fe", "8j", 0.0684, 0.2197, 0.5], ["B", "4g", 0.3789, 0.8789, 0]], "relaxed_in": "r²SCAN", "before_relaxation": {"source": "a guess, made by putting other elements into another crystal's structure, and relaxing or resizing it with learned potentials", "space_group": "P4/mbm", "cell": {"a": 8.586, "c": 2.889}, "sites": [["Ti", "2a", 0, 0, 0], ["Ti", "4g", 0.1751, 0.6751, 0], ["Fe", "2c", 0, 0.5, 0.5], ["Fe", "8j", 0.0685, 0.2193, 0.5], ["B", "4g", 0.378, 0.878, 0]]}}, "notes_on_the_results": {"notes": ["The TiFe₂ in the mixture lies 7 meV per atom below a measured form, which is in space group P6_3/mmc (COD 1539904).", "The relaxed crystal is itself among the listed phases, one built by analogy with a form of Ti₃Co₅B₂.", "The magnetic order is undecided, since the lowest states are too close to rank with confidence."]}, "run_times": {"relaxation_and_ground_state": ["The learned potential PET-OMat, first guess at the structure, which DFT may not use (20 atoms): 12 s on 4 vCPUs (Intel Xeon).", "r²SCAN single point, 2 runs (20 atoms, 40 k-points, spin-polarised): 71 s to 6.8 min each on 4 vCPUs (Intel Xeon).", "r²SCAN single point, 12 runs (spin-polarised, light settings): from 19 s to 6.6 min (both of those: 20 atoms, 224 k-points) on 16 vCPUs, summing to 25 min.", "r²SCAN single point, 13 runs (20 atoms, 224 k-points, spin-polarised, light settings): 56 s to 7.1 min each on 32 vCPUs, summing to 61 min.", "r²SCAN relaxation, 10 runs (spin-polarised): from 16 s (20 atoms, 162 k-points, 2 steps) to 97 s (40 atoms, 90 k-points, 7 steps) on 16 vCPUs, summing to 7.8 min.", "r²SCAN single point (20 atoms, 224 k-points, light settings): 17 s on 4 vCPUs (Intel Xeon).", "r²SCAN single point, 80 runs (spin-polarised): from 10 s (20 atoms, 162 k-points, light settings) to 2.7 min (20 atoms, 224 k-points, light settings) on 16 vCPUs, summing to 70 min.", "r²SCAN relaxation, with its SCF unconverged (20 atoms, 162 k-points, spin-polarised): 4.0 min on 16 vCPUs (AMD EPYC).", "r²SCAN relaxation (20 atoms, 162 k-points, spin-polarised, 5 steps): 20 min on 16 vCPUs (AMD EPYC).", "r²SCAN single point with band energies (20 atoms, 384 k-points, bands at 125 k-points, spin-polarised): 59 s on 16 vCPUs (AMD EPYC).", "Together these used 67 vCPU-hours."]}}